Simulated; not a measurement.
{"what": "The passage of one Li atom through monolayer 1H-MoS₂ with one S vacancy in the upper face, at 2% biaxial tension.", "series": ["Metals through monolayer 1H-MoS₂ with one S vacancy in the upper face, at 2% biaxial tension (the metal changes)", "Li through monolayer 1H-MoS₂ with one S vacancy in the upper face, under biaxial tension (the strain changes)"], "method": "Plane-wave PAW DFT in our DFT code, with a smooth cutoff about 450 eV, Gaussian smearing of 0.01 eV, a dipole correction and a search for lower electronic states at each minimum and top. Structures, and every value that names no other method, are from r²SCAN+rVV10 on Γ alone, at its own lattice constant. The values of HSE06+rVV10, rev-vdW-DF2, RPBE are single points at those structures, and not their own minima or saddles. HSE06's rVV10 has our DFT code's own fitted damping. RPBE has no dispersion. Each value under energies includes the change that r²SCAN+rVV10 gave on a Γ-centred 3×3 k-mesh. The periodic cell is neutral, with one guest, and the sheet free-standing, with no substrate, metal film or field. Energies are static, with no zero-point or thermal terms, and with collinear spin and no spin–orbit coupling.", "search": "The learned potential PET-MAD-S 1.6 proposed the structures: it dropped the atom on up to ten spots of each face (or of one, where they're alike) and put it at 16 random places in the sheet, all within 2.5 Å of the defect's middle, and relaxed 10 ways through, of which 1 had its minima relaxed in DFT. The minima and tops given here were then relaxed in r²SCAN+rVV10, with every atom free and the cell fixed, the tops by a climbing elastic band. The atom was also dropped into the widest channel in r²SCAN+rVV10 itself. The path is the lowest over all those hops, which may be joined through copies by symmetry. Hops that looked far lower than the highest weren't climbed. No path was tried on which the atom stays behind in place of one of the sheet's, so a lower route may exist. The landings and the path were chosen on the coarser k-mesh. In choosing the deepest minimum, two more within 0.15 eV of the lowest were also compared on the finer one.", "lab_check": "The barriers are unchecked, as we found no measured one for a metal's passage through a known opening. Against related measurements, mostly on supported sheets or bulk crystals, r²SCAN+rVV10 missed two of our marks. Taking a top under the free atom's energy plus 0.3 eV as passable, it gave 4 of 5 reported outcomes (3 of them inferred with DFT's help), but not the only one that was blocked, Au at bilayer silica. For K on graphene it gave a binding 46% (0.46 eV) stronger, and a height just over 7% lower, than those on graphite, against marks of 25% and 7%. It met our marks on 6 bond lengths in graphene's holes (1.2% off on average; 4 are EXAFS fits of N-doped carbon powders) and on adatoms' sites and magnetism (5 of 6 right, but not Co's site).", "known_errors": "The search can miss a lower path or minimum. A second one, with other random starts and twice the effort, moved 5 of 58 random cases' barriers by over 0.1 eV: one down by 0.4 eV (53%), and four up by 8 to 14%. Another learned potential led DFT to a barrier over 0.1 eV lower in 2 of 27 (by 4 to 5%), and to such a deeper minimum in 1 of 28 (by 7% of its binding). Cells about twice as large moved 10 barriers by 0.05 eV on average (1.5% of their mean, but 45% of the smallest), and their binding energies by up to 7%, though the cases that depend most on the k-mesh weren't among them. In 4 cases VASP, on the same structures, differed by up to 0.02 eV in the barrier (at most 8%) and up to 0.13 eV in the binding energy (29% of that one).", "definitions": "A minimum counts if the guest has pulled none of the sheet's atoms from its place and lies within 3.3 Å of the defect's axis, or else only where no other was found. A landing is the lowest such one that an atom dropped from that side relaxed into, which can lie within the sheet, or at which the proposed paths stopped at over 2.1 Å from the middle on that side, if the way from there has the same top. A barrier is the path's top over that landing, so it leaves out the energy to get away again afterwards. The binding energy is the free atom's and the empty sheet's, less that of the deepest minimum that counts, which needn't lie on the path. A height is over the sheet's middle plane, as that lies about the atom. The solid metal is bcc Li.", "empty_sheet": {"cell": "Mo27S53", "unstrained_lattice_constant_A": 3.172, "faces_are_alike": false, "widest_straight_channel_radius_to_the_nuclei_A": 1.81, "cell_moment_muB": {"r²SCAN+rVV10": 0.0, "HSE06+rVV10": 0.0, "rev-vdW-DF2": 0.0, "RPBE": 0.0}, "highest_filled_and_lowest_empty_level_from_the_upper_vacuum_eV": {"r²SCAN+rVV10": [-5.96, -4.96], "HSE06+rVV10": [-6.25, -4.8]}, "about": "This is the lowest form that was found from starts near the plain cut. One whose atoms have hopped to other sites could be lower.", "largest_move_as_the_opening_relaxed_A": 0.09}, "free_atom_moment_muB": {"r²SCAN+rVV10": 1.0, "HSE06+rVV10": 1.0, "rev-vdW-DF2": 1.0, "RPBE": 1.0}, "outcome": "In r²SCAN+rVV10 the cell's moment is 1 μB at the upper landing and 3 at the top, so the barrier assumes that the spin changes freely on the way.", "energies": {"barrier_from_above_eV": {"r²SCAN+rVV10": 4.18, "HSE06+rVV10": 3.88, "rev-vdW-DF2": 4.36, "RPBE": 4.36}, "barrier_from_below_eV": {"r²SCAN+rVV10": 4.17, "HSE06+rVV10": 3.91, "rev-vdW-DF2": 4.31, "RPBE": 4.28}, "binding_energy_eV": {"r²SCAN+rVV10": 2.87, "HSE06+rVV10": 3.03, "rev-vdW-DF2": 2.62, "RPBE": 2.39}, "top_over_the_free_atom_eV": {"r²SCAN+rVV10": 1.31, "HSE06+rVV10": 0.85, "rev-vdW-DF2": 1.74, "RPBE": 1.97}, "deepest_minimum_over_the_solid_metal_eV": {"r²SCAN+rVV10": -1.25}, "top_over_the_solid_metal_eV": {"r²SCAN+rVV10": 2.93}, "deepest_minimum_over_an_adatom_on_the_perfect_sheet_eV": {"r²SCAN+rVV10": -0.64, "HSE06+rVV10": -0.74, "rev-vdW-DF2": -0.59, "RPBE": -0.67}, "top_over_an_adatom_on_the_perfect_sheet_eV": {"r²SCAN+rVV10": 3.54, "HSE06+rVV10": 3.14, "rev-vdW-DF2": 3.77, "RPBE": 3.69}}, "agreement": {"barrier_from_above": "The 4 functionals span 0.48 eV (11% of r²SCAN+rVV10's value), and agree on the sign.", "binding_energy": "The 4 functionals span 0.64 eV (22% of r²SCAN+rVV10's value), and agree on the sign.", "top_over_the_free_atom": "The 4 functionals span 1.12 eV (85% of r²SCAN+rVV10's value), and agree on the sign."}, "rates": {"about": "log₁₀ of the passages a second of an atom at the upper landing, by Arrhenius's law with an assumed, and not calculated, attempt frequency of 10¹³ per second. It leaves out getting away on the far side, and the atom's leaving by easier ways.", "at_100_C": {"r²SCAN+rVV10": -43.5, "HSE06+rVV10": -39.4, "rev-vdW-DF2": -45.9, "RPBE": -45.9, "spread_in_decades": 6.5}, "at_400_C": {"r²SCAN+rVV10": -18.3, "HSE06+rVV10": -16.0, "rev-vdW-DF2": -19.6, "RPBE": -19.6, "spread_in_decades": 3.6}}, "landing_from_above": {"height_A": 2.4, "nearest_neighbours_A": {"S": [2.59, 2.59], "Mo": [2.95, 2.95]}, "guest_hirshfeld_moment_muB": 0.01, "guest_bader_charge_e": 0.91, "largest_move_of_a_sheet_atom_A": 0.09, "cell_moment_muB": {"r²SCAN+rVV10": 1.0, "HSE06+rVV10": 1.0, "rev-vdW-DF2": 1.0, "RPBE": 1.0}, "highest_filled_and_lowest_empty_level_from_the_upper_vacuum_eV": {"r²SCAN+rVV10": [-5.24, -4.64], "HSE06+rVV10": [-5.69, -4.46]}}, "landing_from_below": {"height_A": -2.99, "nearest_neighbours_A": {"S": [2.38, 2.41, 2.42], "Mo": [2.96]}, "guest_hirshfeld_moment_muB": 0.0, "guest_bader_charge_e": 0.91, "largest_move_of_a_sheet_atom_A": 0.09, "cell_moment_muB": {"r²SCAN+rVV10": 1.0, "HSE06+rVV10": 1.0, "rev-vdW-DF2": 1.0, "RPBE": 1.0}, "highest_filled_and_lowest_empty_level_from_the_upper_vacuum_eV": {"r²SCAN+rVV10": [-5.48, -4.84], "HSE06+rVV10": [-6.0, -4.72]}}, "top_of_the_path": {"height_A": -0.02, "nearest_neighbours_A": {"Mo": [2.21, 2.23, 2.23], "S": [2.29, 2.34, 2.34, 2.4, 2.4]}, "guest_hirshfeld_moment_muB": 0.08, "guest_bader_charge_e": 0.8, "largest_move_of_a_sheet_atom_A": 0.4, "cell_moment_muB": {"r²SCAN+rVV10": 3.0, "HSE06+rVV10": 3.0, "rev-vdW-DF2": 3.0, "RPBE": 3.0}, "highest_filled_and_lowest_empty_level_from_the_upper_vacuum_eV": {"r²SCAN+rVV10": [-5.91, -5.21], "HSE06+rVV10": [-6.24, -5.2]}, "energy_of_bending_the_sheet_alone_eV": 2.37}, "path": {"about": "From above to below, in r²SCAN+rVV10, without the finer mesh. Energies count from the landing from above, and the images' include the smearing's entropy.", "steps": [{"minimum_eV": 0.0, "height_A": 2.4, "nearest_neighbours_A": {"S": [2.59, 2.59], "Mo": [2.95, 2.95]}}, {"hop": "climbed", "top_eV": 4.14, "images_height_A": [2.4, 2.43, 1.83, 0.94, -0.02, -1.21, -2.48, -3.15, -2.99], "images_eV": [0.0, 0.04, 0.54, 3.02, 4.17, 2.85, 0.39, 0.19, 0.0], "images_cell_moment_muB": [1.0, 1.0, 1.0, 1.0, 1.0, 1.0, 1.0, 1.0, 1.0]}, {"minimum_eV": 0.0, "height_A": -2.99, "nearest_neighbours_A": {"S": [2.38, 2.41, 2.42], "Mo": [2.96]}}], "crosses_this_far_from_the_axis_A": 1.8}, "structures": {"about": "Cartesian positions in Å, from r²SCAN+rVV10, of the guest and of 24 of the sheet's atoms about its way.", "cell": [[14.561, 8.407, 0.0], [-14.561, 8.407, 0.0], [0.0, 0.0, 17.0]], "empty": ["Mo 3.20 -1.85 -0.03", "Mo 1.58 0.91 -0.06", "S 3.15 0.00 1.51", "S 3.22 0.02 -1.57", "Mo -1.58 0.91 -0.06", "S 0.00 0.00 -1.59", "Mo -3.23 3.72 0.00", "S -1.57 2.73 1.51", "S -1.63 2.78 -1.57", "Mo 0.00 3.70 -0.03", "S 1.57 2.73 1.51", "S 1.63 2.78 -1.57", "S 0.00 5.57 1.53", "S 0.00 5.60 -1.53", "Mo 3.23 3.72 0.00", "Mo -3.20 -1.85 -0.03", "S -1.58 -2.73 1.51", "S -1.59 -2.80 -1.57", "Mo 0.00 -1.82 -0.06", "S 1.58 -2.73 1.51", "S 1.59 -2.80 -1.57", "Mo -4.84 0.94 0.00", "S -3.15 0.00 1.51", "S -3.22 0.02 -1.57"], "landing_from_above": ["Li 0.00 0.84 2.33", "Mo 3.22 -1.86 -0.03", "Mo 1.65 0.90 -0.12", "S 3.18 -0.01 1.50", "S 3.27 -0.01 -1.60", "Mo -1.65 0.90 -0.12", "S 0.00 0.01 -1.60", "Mo -3.23 3.72 0.00", "S -1.58 2.71 1.50", "S -1.62 2.82 -1.58", "Mo 0.00 3.72 -0.02", "S 1.58 2.71 1.50", "S 1.62 2.82 -1.58", "S 0.00 5.58 1.54", "S 0.00 5.61 -1.52", "Mo 3.23 3.72 0.00", "Mo -3.22 -1.86 -0.03", "S -1.59 -2.72 1.52", "S -1.59 -2.80 -1.56", "Mo 0.00 -1.80 -0.04", "S 1.59 -2.72 1.52", "S 1.59 -2.80 -1.56", "Mo -4.85 0.93 -0.01", "S -3.18 -0.01 1.50", "S -3.27 -0.01 -1.60"], "landing_from_below": ["Li -1.60 0.93 -3.05", "Mo 3.22 -1.86 -0.02", "Mo 1.66 0.92 -0.10", "S 3.18 -0.01 1.51", "S 3.28 0.00 -1.59", "Mo -1.65 0.90 -0.09", "S 0.02 0.00 -1.57", "Mo -3.24 3.73 -0.01", "S -1.59 2.73 1.48", "S -1.62 2.84 -1.58", "Mo 0.02 3.73 -0.02", "S 1.60 2.73 1.49", "S 1.64 2.83 -1.58", "S 0.01 5.58 1.54", "S 0.01 5.62 -1.53", "Mo 3.24 3.73 -0.01", "Mo -3.22 -1.87 -0.03", "S -1.59 -2.73 1.51", "S -1.60 -2.82 -1.57", "Mo 0.00 -1.84 -0.06", "S 1.58 -2.72 1.52", "S 1.61 -2.81 -1.56", "Mo -4.86 0.93 -0.01", "S -3.18 -0.02 1.50", "S -3.29 -0.02 -1.60"], "top_of_the_path": ["Li 0.00 1.84 -0.05", "Mo 3.28 -1.90 -0.03", "Mo 1.95 0.75 -0.11", "S 3.35 -0.09 1.56", "S 3.43 -0.09 -1.66", "Mo -1.95 0.75 -0.11", "S 0.00 0.03 -1.44", "Mo -3.25 3.74 0.00", "S -1.58 2.71 1.45", "S -1.61 2.83 -1.52", "Mo 0.00 4.06 -0.01", "S 1.58 2.71 1.45", "S 1.61 2.83 -1.52", "S 0.00 5.76 1.61", "S 0.00 5.79 -1.59", "Mo 3.25 3.74 0.00", "Mo -3.28 -1.90 -0.03", "S -1.61 -2.74 1.52", "S -1.62 -2.81 -1.56", "Mo 0.00 -1.88 -0.04", "S 1.61 -2.74 1.52", "S 1.62 -2.81 -1.56", "Mo -4.93 0.90 -0.01", "S -3.36 -0.09 1.56", "S -3.43 -0.09 -1.66"]}, "run_times": ["relaxation with r²SCAN+rVV10 in our DFT code (3 atoms): 6 s on 8 vCPUs (AMD EPYC).", "starting structures, relaxed by the learned potential PET-MAD-S 1.6 (80 atoms): 47 s on 4 vCPUs (AMD EPYC).", "r²SCAN+rVV10 relaxations in our DFT code, with searches for lower electronic states, 22 runs (80 to 81 atoms): 99 to 574 s each on 16 vCPUs (AMD EPYC, Intel Xeon).", "a search for resting places and paths, by the learned potential PET-MAD-S 1.6 (81 atoms): 969 s on 8 vCPUs (Intel Xeon).", "r²SCAN+rVV10 climbing elastic band in our DFT code, with a search for lower electronic states at its top (81 atoms): 2,497 s on 16 vCPUs (Intel Xeon).", "single points in our DFT code, with searches for lower electronic states, by r²SCAN+rVV10, rev-vdW-DF2, RPBE, 7 runs (1 to 81 atoms): 48 to 2,199 s each on 16 vCPUs (AMD EPYC, AMD EPYC 9755, Intel Xeon, Intel Xeon 6975P-C).", "HSE06+rVV10 single point in our DFT code, started from r²SCAN+rVV10's, with searches for lower electronic states, 3 runs (81 atoms): 47 to 56 s each on one H100.", "single points in our DFT code, with searches for lower electronic states, by r²SCAN+rVV10 (80 atoms): 449 s on 16 vCPUs (AMD EPYC).", "HSE06+rVV10 single point in our DFT code, started from r²SCAN+rVV10's, with searches for lower electronic states, 2 runs (1 to 80 atoms): 12 to 61 s each on one H200.", "r²SCAN+rVV10 relaxation of the solid metal in our DFT code (1 atoms): 15 s on 8 vCPUs (AMD EPYC)."]}